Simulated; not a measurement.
{"formula": "Cu2BeSnS4", "space_group": "I-42m", "property": "phonon spectrum", "method": {"name": "harmonic phonons by finite displacements in r²SCAN", "program": "The DFT code for the forces and phonopy 4.13 for the interpolation, with our own scripts for the force constants and sums", "known_error": "In our tests of r²SCAN on insulators without moments, the highest optical frequency at Γ, without any longitudinal shift, was typically 1.3% from the measured one (91 crystals) and the entropy at 298 K 1.2% (62), with nine in ten within about 6 and 4%, but one soft polar mode was 30% too low."}, "notes": ["The force constants are from frozen waves at 10 distinct wavevectors, on a superlattice that is at least 14 Å across.", "The LO–TO splitting is from Born charges and ε∞ found by perturbation theory with r²SCAN.", "The optical frequencies at Γ are without the shift of the longitudinal modes.", "The sums over the modes are given whether or not the crystal survives to each temperature, and leave out anharmonicity and thermal expansion.", "An instability between the calculated wavevectors could be missed, as could a weak one to a uniform strain.", "The Debye temperature is that of a Debye spectrum with the same mean frequency, and can lie far from the usual one, which rests on the sound waves.", "The dispersion's lines are in the reciprocal axes of the conventional cell, and run from Γ up to the wave that doubles the primitive cell. A point with * is interpolated, which is least sure for the lowest branches, and can make a real mode imaginary. At ζ = 0 the longitudinal modes have their shift for that direction.", "Wavevectors q are in the reciprocal axes of the conventional cell.", "The values leave out spin–orbit coupling.", "The remaining notes are on the crystal's structure and ground state.", "r²SCAN puts Cu's and Ag's filled d levels too high, so such a compound's gap is typically 0.6 to 1.1 eV too narrow, and can close."], "values": {"has_imaginary_modes": false, "highest_frequency_cm-1": 558, "optical_frequencies_at_gamma_cm-1": [84, 84, 92, 116, 116, 125, 196, 219, 219, 274, 274, 290, 313, 321, 327, 331, 331, 348, 462, 462, 544], "highest_longitudinal_frequency_at_gamma_cm-1": 557, "frequencies_at_zone_boundary_cm-1": {"q = (1/2, 1/2, 0)": [62, 68, 72, 73, 73, 93, 106, 110, 140, 208, 230, 234, 246, 256, 302, 311, 312, 329, 334, 336, 353, 466, 476, 552], "q = (0, 0, 1)": [69, 69, 76, 76, 77, 99, 108, 108, 124, 201, 238, 238, 260, 260, 294, 295, 320, 329, 329, 335, 343, 470, 470, 558], "q = (1/2, 0, 1/2)": [71, 78, 81, 82, 97, 105, 116, 119, 134, 203, 234, 234, 272, 285, 291, 295, 301, 309, 324, 350, 356, 473, 485, 520]}, "dispersion_cm-1": {"(ζ, 0, 0)": {"ζ = 0": [0, 0, 0, 84, 84, 92, 116, 116, 125, 196, 219, 230, 274, 274, 290, 313, 321, 327, 331, 340, 348, 462, 489, 544], "ζ = 1/4*": [45, 49, 75, 89, 90, 95, 107, 117, 127, 199, 224, 229, 273, 277, 290, 307, 316, 318, 326, 349, 350, 467, 490, 532], "ζ = 1/2": [68, 76, 80, 81, 98, 106, 115, 122, 133, 203, 233, 234, 272, 288, 290, 295, 303, 307, 323, 350, 356, 472, 487, 520], "ζ = 3/4*": [68, 73, 79, 84, 87, 106, 108, 112, 131, 201, 237, 241, 266, 270, 292, 297, 308, 313, 328, 345, 350, 470, 477, 542], "ζ = 1": [69, 69, 76, 76, 77, 99, 108, 108, 124, 201, 238, 238, 260, 260, 294, 295, 320, 329, 329, 335, 343, 470, 470, 558]}, "(ζ, ζ, 0)": {"ζ = 0": [0, 0, 0, 84, 84, 92, 116, 116, 125, 196, 219, 230, 274, 274, 290, 313, 321, 327, 331, 340, 348, 462, 489, 544], "ζ = 1/8*": [25, 37, 61, 83, 91, 93, 112, 112, 127, 198, 221, 230, 269, 279, 289, 311, 318, 321, 331, 337, 355, 463, 490, 539], "ζ = 1/4": [46, 66, 81, 89, 91, 96, 102, 117, 133, 202, 226, 229, 260, 279, 294, 308, 313, 314, 332, 339, 359, 466, 485, 537], "ζ = 3/8*": [61, 74, 75, 78, 85, 94, 106, 108, 139, 206, 229, 231, 251, 263, 303, 307, 312, 319, 333, 341, 355, 473, 473, 546], "ζ = 1/2": [62, 68, 72, 73, 73, 93, 106, 110, 140, 208, 230, 234, 246, 256, 302, 311, 312, 329, 334, 336, 353, 466, 476, 552]}, "(0, 0, ζ)": {"ζ = 0": [0, 0, 0, 84, 84, 92, 116, 116, 125, 201, 219, 219, 274, 274, 290, 313, 321, 327, 331, 331, 355, 462, 462, 557], "ζ = 1/4*": [26, 26, 39, 84, 84, 90, 115, 115, 124, 200, 222, 222, 272, 272, 290, 315, 321, 323, 331, 331, 355, 463, 463, 557], "ζ = 1/2": [47, 47, 73, 82, 82, 85, 112, 112, 122, 200, 228, 228, 268, 268, 292, 311, 320, 321, 330, 330, 352, 466, 466, 558], "ζ = 3/4*": [62, 62, 79, 79, 80, 94, 109, 109, 122, 200, 234, 234, 263, 263, 293, 300, 320, 329, 330, 330, 347, 469, 469, 558], "ζ = 1": [69, 69, 76, 76, 77, 99, 108, 108, 124, 201, 238, 238, 260, 260, 294, 295, 320, 329, 329, 335, 343, 470, 470, 558]}}, "density_of_states": {"bin_width_cm-1": 40, "percent_of_modes": [0, 12, 21, 4, 1, 12, 7, 17, 13, 0, 0, 6, 2, 4]}, "mean_frequency_cm-1": 240, "mean_frequency_by_element_cm-1": {"Cu": 118, "Be": 454, "Sn": 140, "S": 273}, "debye_temperature_of_the_mean_frequency_K": 461, "widest_gap_cm-1": 103, "branch_groups": [{"branches": 9, "range_cm-1": [0, 141], "kinetic_energy_percent": {"Cu": 56, "Sn": 26, "S": 17}}, {"branches": 1, "range_cm-1": [196, 209], "kinetic_energy_percent": {"S": 65, "Cu": 24, "Be": 10}}, {"branches": 11, "range_cm-1": [219, 359], "kinetic_energy_percent": {"S": 86}}, {"branches": 2, "range_cm-1": [462, 490], "kinetic_energy_percent": {"Be": 86, "S": 14}}, {"branches": 1, "range_cm-1": [520, 558], "kinetic_energy_percent": {"Be": 85, "S": 14}}], "zero_point_energy_meV_per_atom": 44.7, "vibrational_free_energy_meV_per_atom": {"50 K": 44, "100 K": 41, "200 K": 26, "298 K": 2, "600 K": -114, "1000 K": -324}, "vibrational_entropy_J_per_K_mol_atoms": {"50 K": 3.0, "100 K": 9.0, "200 K": 19.7, "298 K": 27.9, "600 K": 44.1, "1000 K": 56.6}, "isochoric_heat_capacity_J_per_K_mol_atoms": {"50 K": 5.7, "100 K": 11.9, "200 K": 19.0, "298 K": 21.8, "600 K": 24.1, "1000 K": 24.6}, "isochoric_specific_heat_at_298_K_J_per_g_K": 0.455, "mean_on_site_force_constant_N_per_m": {"Cu": 67, "Be": 116, "Sn": 206, "S": 156}, "rms_displacement_along_one_axis_at_298_K_Å": {"Cu": 0.119, "Be": 0.099, "Sn": 0.088, "S": 0.09}, "rms_displacement_along_one_axis_at_0_K_Å": {"Cu": 0.052, "Be": 0.069, "Sn": 0.038, "S": 0.049}, "rms_displacement_by_axis_at_298_K_Å": {"Cu": {"c": 0.117, "perpendicular to c": 0.12}, "Be": {"c": 0.1, "perpendicular to c": 0.099}, "Sn": {"c": 0.092, "perpendicular to c": 0.087}, "S": {"c": 0.088, "perpendicular to c": 0.091}}}, "structure": {"cell": {"a": 5.23, "c": 10.712}, "sites": [["Cu", "4d", 0, 0.5, 0.25], ["Be", "2a", 0, 0, 0], ["Sn", "2b", 0, 0, 0.5], ["S", "8i", 0.2243, 0.2243, 0.1255]], "relaxed_in": "r²SCAN", "starting_structure": "a calculated one, made by putting other elements into a structure from the Materials Project or the Crystallography Open Database and relaxing it with the learned potential PET-OMat"}, "ground_state": {"method": "r²SCAN", "program": "dft", "energy_above_hull_meV_per_atom": 26, "magnetic_order": "none"}, "notes_on_the_results": {"notes": ["The zone's boundary is listed only where a wave doubles the cell. The softest mode there has 79% of its kinetic energy on Cu and 21% on S, and moves the atoms mostly perpendicular to c. Cu moves furthest."]}, "run_times": {"this_property": ["r²SCAN single point (8 atoms, 512 k-points): 23 s on 4 vCPUs (AMD EPYC).", "r²SCAN single point, 77 runs: from 10 s (8 atoms, 512 k-points) to 78 s (32 atoms, 128 k-points) on 16 vCPUs (AMD EPYC), summing to 54 min.", "r²SCAN DFPT permittivity and Born charges with their ground state (8 atoms, 245 k-points, further k-points of its own for the field's response): 51 s on 16 vCPUs (AMD EPYC).", "phonopy, phonon spectrum and thermal properties from given force constants (8 atoms): 4 s on 4 vCPUs (AMD EPYC).", "phonopy, phonon density of states from given force constants (8 atoms): 2 s on 4 vCPUs (AMD EPYC).", "phonopy, phonon dispersion from given force constants (8 atoms): 2 s on 4 vCPUs (AMD EPYC).", "Together these used 15 vCPU-hours."]}}